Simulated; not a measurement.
{"formula": "K3PS4", "space_group": "Pnma", "property": "band gap", "method": {"name": "HSE06, without phonons or spin–orbit coupling, but for the values that name the coupling", "program": "dft"}, "caution": "The crystal's structure or ground state is in some doubt; see the notes after the results.", "values": {"band_gap_eV": 4.09, "gap_type": "direct", "valence_top_at": "Γ", "conduction_bottom_at": "Γ", "least_direct_gap_eV": 4.09, "band_gap_with_spin_orbit_eV": 4.09}, "structure": {"cell": {"a": 8.944, "b": 10.445, "c": 9.019}, "sites": [["K", "4c", 0.1468, 0.25, 0.0866], ["K", "8d", 0.0478, 0.5422, 0.2969], ["P", "4c", 0.2206, 0.25, 0.5205], ["S", "4c", 0.0122, 0.25, 0.4231], ["S", "4c", 0.1995, 0.25, 0.7464], ["S", "8d", 0.1677, 0.5879, 0.9579]], "relaxed_in": "r²SCAN+rVV10", "starting_structure": "a measured one from the Crystallography Open Database"}, "ground_state": {"method": "r²SCAN+rVV10", "program": "dft", "energy_above_hull_meV_per_atom": 0, "band_gap_eV": 3.37, "magnetic_order": "none"}, "notes_on_the_results": {"notes": ["Spin–orbit coupling doesn't change the gap in r²SCAN on this structure, and so is taken not to change HSE06's.", "The remaining notes are on the crystal's structure and ground state.", "Learned potentials relaxed some other structures of this formula and put them higher, and DFT didn't calculate them, so one may still be lower."], "on_the_method": {"known_error": "In our tests on crystals other than halides to which it gave 4 to 6 eV, HSE06 missed 14 measured band gaps by 0.4 eV on average, nearly always too narrow, and 28 edges of absorption by as much, either way."}}, "run_times": {"this_property": ["HSE06 single point with band energies (32 atoms, 8 k-points, bands at 4 k-points): 30 s on 32 vCPUs (AMD EPYC).", "r²SCAN single point (32 atoms, 3×3×3 k-mesh): 29 s on 4 vCPUs (AMD EPYC).", "r²SCAN single point (32 atoms, 54 k-points): 13 s on 16 vCPUs (AMD EPYC).", "r²SCAN single point with band energies, 2 runs (32 atoms, 3×3×3 k-mesh): 13 s (bands at 4 k-points) and 22 s (bands at 47 k-points) on 16 vCPUs (AMD EPYC).", "r²SCAN+SOC single point with band energies (32 atoms, 3×3×3 k-mesh, with a search for the band edges over many further k-points): 44 s on 16 vCPUs (AMD EPYC).", "Together these used 42 vCPU-minutes.", "Of these, the runs added for a study of the band edges with spin–orbit coupling (methods run: r²SCAN, r²SCAN+SOC) used 26 vCPU-minutes.", "A calculation may also rest on runs that weren't added for it."]}}